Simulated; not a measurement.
{"formula": "W2Ru3Ir3", "space_group": "Pm", "property": "Mössbauer parameters", "of": {"nucleus": "99Ru"}, "method": {"name": "r²SCAN", "program": "dft", "known_error": "In our tests its isomer shifts missed 11 measured ones by 0.06 mm/s on average, of a range of 1.9."}, "notes": ["The parameters are for atoms at rest. Velocities are for the γ ray of 89.4 keV. The coupling is eQVzz, for the excited level's tabulated quadrupole moment Q of +231 mb (Stone, IAEA, INDC(NDS)-0833, 2021). A site's number counts its element's sites in the structure's order.", "The isomer shift is against Ru metal, from the density at the nucleus by a straight line that is fitted to the measured shifts of 11 sites. Four of those are complex ions, which we calculated in salts of our own choice. We haven't compared this nucleus's calculated couplings with measured ones.", "Spin–orbit coupling is left out, which can move the gradients at and beside W and Ir. In our tests it moved some heavy elements' by next to nothing, and Bi's in Bi₂Se₃ by over half."], "values": {"sites": {"Ru1": {"isomer_shift_mm_per_s": -0.07, "quadrupole_coupling_mm_per_s": -0.33, "Vzz_1e21_V_per_m2": -4.32, "asymmetry": 0.47, "Vzz_axis": "along b"}, "Ru2": {"isomer_shift_mm_per_s": -0.05, "quadrupole_coupling_mm_per_s": -0.35, "Vzz_1e21_V_per_m2": -4.5, "asymmetry": 0.28, "Vzz_axis": "along b"}, "Ru3": {"isomer_shift_mm_per_s": -0.07, "quadrupole_coupling_mm_per_s": -0.39, "Vzz_1e21_V_per_m2": -5.09, "asymmetry": 0.05, "Vzz_axis": "along b"}}, "mean_isomer_shift_mm_per_s": -0.06}, "structure": {"cell": {"a": 5.466, "b": 4.367, "c": 5.484, "beta": 119.74}, "sites": [["W", "1a", 0, 0, 0], ["W", "1b", 0.3325, 0.5, 0.6722], ["Ru", "1a", 0.5013, 0, 0.0058], ["Ru", "1a", 1, 0, 0.5057], ["Ru", "1b", 0.8356, 0.5, 0.6695], ["Ir", "1a", 0.5024, 0, 0.5039], ["Ir", "1b", 0.3366, 0.5, 0.1701], ["Ir", "1b", 0.8333, 0.5, 0.1703]], "relaxed_in": "r²SCAN", "starting_structure": "a calculated one from the Open Quantum Materials Database"}, "ground_state": {"method": "r²SCAN", "program": "dft", "energy_above_hull_meV_per_atom": 0, "magnetic_order": "none"}, "notes_on_the_results": {"notes": ["By Löwdin's projections, Ru1's d orbitals hold 7.26 electrons, and dxy + dx²−y² − (dxz + dyz)/2 − dz² is 0.00, with z along the axis of Vzz; Ru2's d orbitals hold 7.26 electrons, and dxy + dx²−y² − (dxz + dyz)/2 − dz² is −0.01, with z along the axis of Vzz; Ru3's d orbitals hold 7.26 electrons, and dxy + dx²−y² − (dxz + dyz)/2 − dz² is −0.03, with z along the axis of Vzz. These counts move charge from anions to cations, so they compare only between sites with like neighbours, and to about 0.03 electron. A positive imbalance makes Vzz more positive, but uneven p orbitals, which aren't counted, often outweigh it."]}, "run_times": {"this_property": ["r²SCAN single point with electric field gradients, 2 runs (8 atoms): 37 s (1,728 k-points) and 60 s (3,510 k-points) on 16 vCPUs (AMD EPYC).", "r²SCAN single point (8 atoms, 768 k-points): 25 s on 16 vCPUs (AMD EPYC).", "Together these used 33 vCPU-minutes."]}}